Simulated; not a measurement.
{"formula": "AgPdIrO4", "space_group": "Imma", "property": "Bader charges", "method": {"name": "r²SCAN, with Bader's analysis of the density", "program": "our DFT code", "known_error": "In our tests on over 100 crystals, our DFT code's and VASP's mean charges of an element differed by 0.01 e in the median, and by about 0.3 e at most, in perchlorates, where our DFT code's match a calculation with all the electrons."}, "notes": ["A Bader charge is not an oxidation state: in a salt it's usually smaller, and in an alloy it also counts how the atoms share the space.", "Our own script averages the atoms' charges, and gives any maximum of the density on a bond between two like atoms of a non-metal or metalloid to those atoms.", "Electrons between the atoms, as in an electride, count as an atom's unless the density has a maximum there.", "The values leave out spin–orbit coupling.", "The remaining notes are on the crystal's structure and ground state.", "Without a U, r²SCAN can turn an insulating oxide or halide with moments into a metal.", "r²SCAN can give a metal moments that are too large, or that the real one lacks, and can choose the wrong order."], "caution": "The crystal's structure or ground state is in some doubt; see the notes after the results.", "values": {"mean_charges_e": {"Ag": 0.76, "Pd": 0.93, "Ir": 1.96, "O": -0.91}, "mean_basin_volumes_Å3": {"Ag": 18.7, "Pd": 16.3, "Ir": 12.0, "O": 11.0}}, "structure": {"cell": {"a": 5.517, "b": 6.111, "c": 10.813}, "sites": [["Ag", "4e", 0, 0.25, 0.6735], ["Pd", "4c", 0.25, 0.25, 0.25], ["Ir", "4a", 0, 0, 0], ["O", "8h", 0, 0.0354, 0.182], ["O", "8i", 0.2192, 0.25, 0.9789]], "relaxed_in": "r²SCAN", "starting_structure": "a calculated one from the Alexandria database"}, "ground_state": {"method": "r²SCAN", "program": "our DFT code", "energy_above_hull_meV_per_atom": 121, "magnetic_order": "antiferromagnetic"}, "notes_on_the_results": {"notes": ["The remaining notes are on the crystal's structure and ground state.", "The moments vanish in a run with spin–orbit coupling, so the magnetic order that is given may exist only without it."]}, "run_times": {"this_property": ["Our DFT code, r²SCAN single point with Bader charges (28 atoms, 288 k-points, spin-polarised): 3.3 min on 16 vCPUs (Intel Xeon)."]}}